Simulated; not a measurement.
{"formula": "LiGaCl3", "space_group": "Pnma", "property": "lattice thermal conductivity", "of": {"temperature_K": 600}, "method": {"name": "the phonons' Boltzmann equation with three-phonon, four-phonon and isotope scattering, and wave-like tunnelling between branches, on forces from r²SCAN", "program": "The DFT code, phono3py 4.13 and FourPhonon 1.3, with our own scripts for the force constants", "known_error": "In our tests near 300 K, some in PBEsol, crystals that were too anharmonic for this method or had imaginary modes came out at 0.3 to 4 times the measured value."}, "notes": ["An element's sites are numbered in the order in which the structure lists them.", "Wavevectors q are in the reciprocal axes of the conventional cell.", "The remaining notes are on the crystal's structure and ground state.", "The gap of a halide in r²SCAN is typically 25 to 35% too narrow, by our tests."], "caution": "Some of these results are doubtful; see the notes after them.", "values": {"conductivity_W_per_m_K": null}, "structure": {"cell": {"a": 15.115, "b": 9.711, "c": 6.147}, "sites": [["Li", "8d", 0.1309, 0.0109, 0.1154], ["Ga", "4c", 0.0062, 0.25, 0.5484], ["Ga", "4c", 0.358, 0.25, 0.0857], ["Cl", "4c", 0.1122, 0.25, 0.2922], ["Cl", "4c", 0.3437, 0.25, 0.448], ["Cl", "8d", 0.0324, 0.0666, 0.7649], ["Cl", "8d", 0.2205, 0.5719, 0.4524]], "relaxed_in": "r²SCAN", "starting_structure": "a measured one from the Crystallography Open Database"}, "ground_state": {"method": "r²SCAN", "program": "dft", "energy_above_hull_meV_per_atom": 0, "magnetic_order": "none"}, "notes_on_the_results": {"notes": ["The conductivity isn't settled, since in displacements as large as thermal motion's at 600 K the cubic forces are 30.9% of the harmonic ones, and we trust force constants of the lattice at rest only up to 30%. The fitted force constants give no imaginary phonon.", "Its phonons' widths are on average 47.3% of their frequencies, counting none as over 100%, where we trust this perturbation theory only up to 8%. Without four-phonon scattering, whose calculated rates are unsure once they are so high, the mean width would be 19.0%. The solution itself came to 0.37 W/(m K), as a mean over directions. That and the figures below may be far off, and count as no values. In our tests, crystals that were too anharmonic mostly came out at 0.4 to 0.9 times their measured conductivities, but CuI at 4 times. The force constants were fitted to the forces in 36 randomly displaced supercells, with Born charges found by perturbation theory with r²SCAN.", "By direction, the solution came to 0.36 W/(m K) along a, 0.37 along b and 0.39 along c.", "The heat capacity is 1.80 MJ/(m³ K). In displacements as large as classical thermal motion's, the cubic forces are 31% of the harmonic ones. The strongest bonds set that figure, which says little of a loosely held atom. Over all the modes, most of which carry little heat, the phonons' widths are on average 47.3% of their frequencies, and would be 19.0% without four-phonon scattering. Four-phonon collisions make 43% of the scattering of those that carry the heat.", "Half of the heat is carried by phonons below 34 cm⁻¹, and nine tenths below 197, in a spectrum that reaches 372. Half is carried by free paths of over 1.0 nm, in modes that hold 0.69% of the heat capacity. Half is carried by phonons that are faster than 1.8 km/s, and half by those that live longer than 0.55 ps. These medians follow whichever modes still carry the heat, so more scattering can raise them.", "By frequency, in steps of 50 cm⁻¹ from zero, the shares of the heat are 71, 14, 4, 1, 1, 2 and 6%, with 1% above 350. By branch, counted from the lowest at each wavevector, the first 6 carry 15, 26, 14, 5, 10 and 2%, and the other 114 together 27%.", "These are the 8 modes with the largest shares of the heat on this mesh of 105 wavevectors, each with its number of equivalent wavevectors, its frequency, speed and lifetime, and their joint share: branch 3 at q = (0, 0, 1/7), ×2, 29 cm⁻¹, 3.5 km/s, 1.4 ps, 5.1%; branch 2 at q = (1/3, 0, 1/7), ×4, 23 cm⁻¹, 2.0 km/s, 2.0 ps, 3.9%; branch 2 at q = (1/3, 0, 0), ×2, 15 cm⁻¹, 2.0 km/s, 3.4 ps, 3.9%; branch 5 at q = (1/3, 0, 1/7), ×4, 38 cm⁻¹, 3.0 km/s, 0.80 ps, 3.4%; branch 2 at q = (0, 1/5, 1/7), ×4, 20 cm⁻¹, 1.8 km/s, 1.9 ps, 2.9%; branch 5 at q = (1/3, 1/5, 0), ×4, 35 cm⁻¹, 2.9 km/s, 0.76 ps, 2.9%; branch 1 at q = (1/3, 1/5, 1/7), ×8, 24 cm⁻¹, 1.9 km/s, 0.97 ps, 2.7%; branch 1 at q = (0, 1/5, 1/7), ×4, 20 cm⁻¹, 2.0 km/s, 1.4 ps, 2.5%. The modes nearest Γ also stand for the longer waves that the mesh misses, so their shares, and those of the lowest frequencies, depend on the mesh. The four-phonon rates are sampled at random, so the lifetime and share of a mode that is scattered mostly that way can be far off.", "It would be 15% higher without four-phonon scattering, the same with one isotope of each element, and the same by relaxation times, which treat every collision as resisting the flow. Tunnelling between modes gives 83% of it, or 0.31 W/(m K), which is left out of the shares of the heat above. Our own correction for the longest sound waves, which phono3py's mesh samples poorly, gives 3% of the conductivity. In grains of 100 nm, whose walls scatter every phonon, it is 0.37 W/(m K), or 100% as much. That includes 0.31 W/(m K) of tunnelling, which was calculated again with the walls' scattering added to the modes' widths. Of the heat in those grains, tunnelling aside, half is carried below 35 cm⁻¹ and nine tenths below 207, and the lowest three branches carry 54%. With tunnelling, the conductivity within such a grain is 0.36 W/(m K) along a, 0.37 along b and 0.38 along c. Tunnelling isn't calculated again for the mean values without four-phonon scattering and with one isotope of each element, but is held at 0.31 W/(m K).", "By the fitted force constants, the lowest optical mode at Γ is 38 cm⁻¹, moving the atoms mostly along c, with 56% of its kinetic energy on Cl (29% on Cl3 and 18% on Cl1) and 41% on Ga (28% on Ga1 and 13% on Ga2); and the lowest mode of the waves that double the cell, at q = (1/2, 0, 0), is 21 cm⁻¹, moving the atoms mostly along c, with 58% of its kinetic energy on Cl (20% on Cl3 and 18% on Cl4) and 38% on Ga (20% on Ga1 and 19% on Ga2). Under 40 cm⁻¹ the fit can be off by tens of cm⁻¹, and can hide a weak instability. A mode can be low because its atoms are heavy, so these shares needn't show which atom is held most loosely.", "At 600 K its phonons are strongly damped. Heat then also shifts their frequencies, which is left out, and can change the value by a third or more.", "A separate calculation of its harmonic spectrum, by frozen waves, found no imaginary mode at its own wavevectors."]}, "run_times": {"this_property": ["Drawing of randomly displaced supercells: 3 s on 4 vCPUs (AMD EPYC).", "r²SCAN single point, 40 runs: from 8 s (120 atoms, 2 k-points) to 40 s (200 atoms, 2 k-points) on 16 vCPUs (AMD EPYC), summing to 14 min.", "r²SCAN DFPT permittivity and Born charges with their ground state (40 atoms, 12 k-points, further k-points of its own for the field's response): 28 s on 16 vCPUs (AMD EPYC).", "phono3py and FourPhonon, phonon Boltzmann transport with three-phonon scattering and randomly sampled four-phonon processes, after a fit of force constants to given forces (40 atoms, 105 three-phonon q-points): 8.5 min on 16 vCPUs (AMD EPYC).", "Together these used 6.2 vCPU-hours."]}}